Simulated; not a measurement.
{"formula": "ErVO4", "space_group": "I4_1/a", "property": "effective masses", "method": {"name": "r²SCAN without spin–orbit coupling or phonons, as the bare bands' conductivity masses, averaged over each edge's carriers at 300 K", "program": "Our DFT code and BoltzTraP2 26.3.1", "known_error": "We have no test with 4f electrons in the core, and in our tests against HSE06 with spin–orbit coupling, r²SCAN's mean masses were 8% off for the electrons of 12 semiconductors and 13% off for the holes of nine, which were mostly too light."}, "notes": ["A carrier's mass is the harmonic mean over directions.", "The distance to the next band is the least at one k-point, among the states within 0.1 eV of the edge.", "Real 4f levels, which are left out, can lie within the gap, and then take the place of a band edge.", "The remaining notes are on the crystal's structure and ground state.", "The measured crystal that matches it was made under high pressure, and may be only metastable at normal pressure.", "A real form can lie above another if it is made at high pressure or temperature. DFT can also misrank two forms, as r²SCAN puts rutile above anatase, and hcp Co above bcc.", "Er is calculated as trivalent, with its 4f electrons held in the core, so their moment and levels are left out. Its PAW file is pslibrary's, regenerated with an added f projector that was set by agreement with VASP.", "The gap in r²SCAN is usually too narrow, but the 4f levels that are left out, above all Pr's and Tb's, can really lie inside a wide gap, and make the real one narrower still."], "values": {"electron_mass_mₑ": 2.9, "electron_masses_by_direction_mₑ": {"in the ab plane": 2.2, "along c": 9.3}, "electron_density_of_states_mass_mₑ": 3.2, "effective_density_of_conduction_states_at_300_K_per_cm3": 1.5e+20, "conduction_bottom_at": "Γ", "distance_to_the_next_conduction_band_eV": 0.01, "hole_mass_mₑ": 2.9, "hole_masses_by_direction_mₑ": {"in the ab plane": 2.1, "along c": 11}, "hole_density_of_states_mass_mₑ": 5.8, "effective_density_of_valence_states_at_300_K_per_cm3": 3.5e+20, "valence_top_at": "Γ", "distance_to_the_next_valence_band_eV": 0.0}, "structure": {"origin_choice": 2, "cell": {"a": 4.989, "c": 11.062}, "sites": [["Er", "4a", 0, 0.25, 0.125], ["V", "4b", 0, 0.25, 0.625], ["O", "16f", 0.1478, 0.0052, 0.294]], "relaxed_in": "r²SCAN", "starting_structure": "a measured one from the Crystallography Open Database"}, "ground_state": {"method": "r²SCAN", "program": "our DFT code", "energy_above_hull_meV_per_atom": 22, "magnetic_order_without_4f_moments": "none"}, "notes_on_the_results": {"notes": ["Two bands meet at the valence top, to within 5 meV.", "The remaining notes are on the crystal's structure and ground state.", "The crystal lies 22 meV per atom above another structure of this formula, a measured one (COD 1527109) in space group I4_1/amd."]}, "run_times": {"this_property": ["Our DFT code, r²SCAN single point with band energies (12 atoms, 75 k-points, bands at 67 k-points): 11 s on 4 vCPUs (AMD EPYC).", "Our DFT code, r²SCAN single point with band energies, 4 runs (12 atoms, 75 k-points): from 8 s to 13 s (both of those: bands at 320 k-points) on 16 vCPUs (AMD EPYC), summing to 44 s.", "BoltzTraP2, band interpolation and Boltzmann transport (12 atoms, 8 bands, 584 irreducible k-points): 8 s on 4 vCPUs (AMD EPYC).", "Together these used 13 vCPU-minutes."]}}